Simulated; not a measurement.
{"formula": "GaAl3O6", "space_group": "R-3", "property": "elastic stiffness", "method": {"name": "r²SCAN, from the stresses under strains of about 1% with the atoms relaxed, at 0 K", "program": "dft", "known_error": "In our tests of r²SCAN on semiconductors and insulators without moments, the bulk modulus was typically 6% from the measured one (167 crystals), and the shear modulus 4%, mostly too high (57)."}, "notes": ["The constants are the independent ones, in Voigt's notation, with x along a and y in the plane of a and b.", "The first three moduli are a polycrystal's, as Hill's means of Reuss's and Voigt's bounds, and they give the sound speeds and the Debye temperature. The hydrostatic bulk modulus is a single crystal's, in the limit of zero pressure. The minimum conductivity is Cahill's estimate of what vibrations alone would carry in the same solid fully disordered, at high temperature, and isn't the crystal's.", "An elastically stable crystal can still have unstable vibrations.", "The remaining notes are on the crystal's structure and ground state.", "The gap in r²SCAN is typically 20 to 30% too narrow, by our tests."], "structure": {"cell": {"a": 4.816, "c": 26.233}, "sites": [["Ga", "6c", 0, 0, 0.0722], ["Al", "6c", 0, 0, 0.1751], ["Al", "6c", 0, 0, 0.3246], ["Al", "6c", 0, 0, 0.4272], ["O", "18f", 0.0011, 0.3114, 0.1259], ["O", "18f", 0.0115, 0.7051, 0.3746]], "relaxed_in": "r²SCAN", "starting_structure": "an ordered model of a disordered alloy, made by putting other elements into a structure from the Materials Project or the Crystallography Open Database and relaxing it with the learned potential PET-OMat"}, "values": {"bulk_modulus_GPa": 251, "shear_modulus_GPa": 145, "young_modulus_GPa": 366, "poisson_ratio": 0.26, "elastically_stable": true, "elastic_constants_GPa": {"C11": 475, "C12": 171, "C13": 126, "C33": 468, "C44": 129, "C14": -21.7, "C15": 0.0}, "density_g_per_cm3": 4.66, "hydrostatic_bulk_modulus_GPa": 251, "bulk_modulus_bounds_GPa": [251, 251], "shear_modulus_bounds_GPa": [143, 148], "universal_anisotropy_index": 0.19, "bulk_over_shear_modulus": 1.73, "young_moduli_along_x_y_z_GPa": [392, 392, 419], "linear_compressibilities_along_x_y_z_per_TPa": [1.27, 1.27, 1.46], "longitudinal_sound_speed_km_per_s": 9.77, "transverse_sound_speed_km_per_s": 5.58, "mean_sound_speed_km_per_s": 6.21, "debye_temperature_K": 895, "minimum_lattice_thermal_conductivity_W_per_m_K": 2.7}, "ground_state": {"method": "r²SCAN", "program": "dft", "energy_above_hull_meV_per_atom": 13, "magnetic_order": "none"}, "run_times": {"this_property": ["r²SCAN relaxation in a fixed cell for the elastic constants, 4 runs (20 atoms, 108 k-points): from 28 s to 47 s (both of those: 4 steps) on 4 vCPUs, summing to 2.4 min."]}}